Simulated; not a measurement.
{"formula": "YAuGe", "space_group": "P6_3mc", "property": "sound speeds, the Debye temperature, and rough estimates of the thermal conductivity", "method": {"name": "Christoffel's equation for sound, starting from the crystal as relaxed in vdW-DF3-opt2", "program": "VASP 6.6.1", "run_in": "vdW-DF3-opt2", "by_quantity": ["Debye temperature, longitudinal speed of sound, transverse speed of sound: vdW-DF3-opt2, from the elastic constants"], "in_general": "The elastic constants, from strained cells in the ground state's own method, give the speeds and the Debye temperature. Cahill's model gives the conductivity of a glass, and Slack's formula a rough one for the crystal, with no scattering calculated and the anharmonicity guessed from Poisson's ratio. In our test on 51 measured crystals, with r²SCAN's elastic constants, Slack's was typically off by a factor of 2.6, either way. The ground state's own program gives the stresses. Our own scripts fit the elastic constants to them, and apply the published formulas.", "as_run": ["These runs relaxed the crystal again, and strained it, with the PAW file Y_sv."]}, "structure": {"cell": {"a": 4.44, "c": 7.278}, "sites": [["Y", "2a", 0, 0, 0], ["Au", "2b", "1/3", "2/3", 0.2135], ["Ge", "2b", "1/3", "2/3", 0.792]], "relaxed_in": "vdW-DF3-opt2", "starting_structure": "a measured one from the Crystallography Open Database"}, "values": {"longitudinal_sound_speed_of_a_polycrystal_in_km/s": 4.14, "shear_sound_speed_of_a_polycrystal_in_km/s": 2.26, "Debye_mean_of_the_sound_speeds_in_km/s": 2.51, "highest_sound_speed_in_any_direction_in_km/s": 4.32, "lowest_sound_speed_in_any_direction_in_km/s": 2.1, "acoustic_impedance_of_a_polycrystal_in_MRayl": 39.7, "Debye_temperature_from_the_elastic_constants_in_K": 273, "least_lattice_thermal_conductivity_at_300_K_by_Cahill's_model_in_W/(m_K)": 0.6, "lattice_thermal_conductivity_at_300_K_by_Slack's_formula_in_W/(m_K)": null}, "notes_on_the_results": {"notes": ["Sound, from the elastic constants by VASP's vdW-DF3-opt2: in a polycrystal 4.14 km/s lengthwise and 2.26 in shear, from a bulk modulus of 99.0 GPa, a shear modulus of 48.9 GPa and a density of 9.59 g/cm³. Its acoustic impedance is 39.7 MRayl.", "The three waves' speeds in km/s are 4.32, 2.47 and 2.10 along a; 3.63, 2.47 and 2.47 along c. Over all directions they range from 2.10 to 4.32.", "Debye temperature: 273 K, from a mean speed of 2.51 km/s, which is over the single crystal's directions and weights the slowest waves most.", "Cahill's model gives 0.60 W/(m K) at 300 K for the conductivity that its lattice would have as a glass, which is roughly the least that it could have.", "In vdW-DF3-opt2 it is a metal, whose electrons carry and scatter heat, so Slack's estimate is left out.", "These runs relaxed the crystal again, and strained it, with the PAW file Y_sv. The structure given here is from a relaxation with Y_sv_GW, and its volume is 0.1% larger than theirs."]}, "run_times": {"this_calculation": ["VASP, vdW-DF3-opt2 single point for the elastic constants, 4 runs (6 atoms): from 39 s (245 k-points, light settings) to 88 s (245 k-points, spin-polarised, light settings) on 16 vCPUs, summing to 3.9 min.", "VASP, vdW-DF3-opt2 relaxation for the elastic constants (6 atoms, 196 k-points, 4 steps): 5.0 min on 16 vCPUs (AMD EPYC).", "The learned potential PET-OMat, finite-difference Hessian to precondition DFT's relaxation for the elastic constants, 4 runs (6 atoms): 12 to 13 s each on 4 vCPUs (Intel Xeon), summing to 49 s.", "VASP, vdW-DF3-opt2 relaxation in a fixed cell for the elastic constants, 4 runs (6 atoms, 2,250 k-points): from 4.7 min (2 steps) to 41 min (3 steps) on 16 vCPUs (AMD EPYC), summing to 74 min.", "Together these used 22 vCPU-hours."]}}